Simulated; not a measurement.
{"formula": "V4O5F7", "space_group": "P1", "property": "orbital make-up of the electronic states", "method": {"name": "r²SCAN+U (U = 1 eV on V), with Löwdin's projections of the states", "program": "our DFT code", "known_error": "In our tests on eleven compounds of Cr to Ni, VASP's U, which acts on other orbitals than our DFT code's, gave the d states 1 to 9 points more of the valence edge, in one made the lowest empty state another band's, and moved the d states' centre up by up to 0.4 eV and the anion's p down by up to 0.6 in the five where those were compared, while another choice of orbitals often changes a share by 10 to 60% of itself."}, "notes": ["Our DFT code projects the states on free atoms' orbitals, made orthogonal by Löwdin's method, and our own script averages over energy, so counts and shares are approximate.", "A shell's centre is the mean energy of the middle 80% of its filled states, over all its element's atoms, and its marks are the means around their 10% and 90% points. Its count includes its share of the bonds, so a formally empty shell has one too.", "What a shell has below the lowest energy that is counted, as in the 2s bands of N, O and F, is left out, so its count can be short.", "Energies are from the valence-band top, and states are counted down to −12 eV. A shell may have gaps between its marks, so its centre is a mean and needn't be a level. Weight in a distant band can pull a mark far out, and the centre too.", "The U lowers the filled states of the shell that it acts on and raises the empty ones, so these figures depend on its size.", "The shares of the highest filled and the lowest empty state are means over any states that are degenerate with them. Those within 0.3 eV can differ, since a flatter band nearby can outweigh that state.", "The rest of the states lies in shells that aren't named, such as most elements' outer s, or in no orbital, as between the atoms. Most metals' empty p shells aren't projected on, so their neighbours' counts and shares take in part of that weight.", "The remaining notes are on the crystal's structure and ground state.", "In our tests on five chlorides and bromides, the gap in r²SCAN with a U was up to 1.5 eV too narrow. We have tested no fluoride, whose gap may be several eV too narrow.", "r²SCAN+U can choose the wrong magnetic order, or give one to a crystal that really has none.", "A U can give moments to a compound with one d electron that really has none, as it does the metal SrVO₃, and VO₂, whose ions really pair."], "caution": "The crystal's structure or ground state is in some doubt; see the notes after the results.", "structure": {"cell": {"a": 5.098, "b": 5.27, "c": 8.97, "alpha": 73.26, "beta": 73.6, "gamma": 61.19}, "sites": [["V", "1a", 0, 0, 0], ["V", "1a", 0.1978, 0.258, 0.2529], ["V", "1a", 0.4217, 0.5326, 0.4969], ["V", "1a", 0.73, 0.7805, 0.7587], ["O", "1a", 0.0652, 0.6838, 0.588], ["O", "1a", 0.0667, 0.1113, 0.1708], ["O", "1a", 0.355, 0.8477, 0.9167], ["O", "1a", 0.3872, 0.4395, 0.3476], ["O", "1a", 0.8478, 0.9233, 0.8522], ["F", "1a", 0.4418, 0.8914, 0.3847], ["F", "1a", 0.5045, 0.1549, 0.6282], ["F", "1a", 0.5549, 0.2053, 0.0936], ["F", "1a", 0.5602, 0.6092, 0.6661], ["F", "1a", 0.885, 0.3504, 0.4332], ["F", "1a", 0.9267, 0.3872, 0.8755], ["F", "1a", 0.9827, 0.6569, 0.1475]], "relaxed_in": "r²SCAN+U (U = 1 eV on V)", "starting_structure": "a calculated one from the Materials Project"}, "values": {"filled_shells": {"V 3d": {"electrons_per_atom": 2.8, "centre_eV": -3.71, "lower_mark_eV": -6.1, "upper_mark_eV": -0.1}, "O 2p": {"electrons_per_atom": 4.6, "centre_eV": -3.46, "lower_mark_eV": -5.5, "upper_mark_eV": -1.8}, "F 2p": {"electrons_per_atom": 5.6, "centre_eV": -4.42, "lower_mark_eV": -6.2, "upper_mark_eV": -2.6}}, "shares_within_0.3_eV_of_the_valence_band_top_percent": {"V 3d": 81, "F 2p": 14, "O 2p": 4, "the rest": 1}, "shares_within_0.3_eV_of_the_conduction_band_bottom_percent": {"V 3d": 76, "O 2p": 20, "F 2p": 3, "the rest": 1}, "shares_of_the_highest_filled_state_percent": {"V 3d": 81, "F 2p": 13, "O 2p": 5, "the rest": 1}, "shares_of_the_lowest_empty_state_percent": {"V 3d": 77, "O 2p": 19, "F 2p": 2, "the rest": 1}}, "ground_state": {"method": "r²SCAN+U", "program": "our DFT code", "energy_above_hull_meV_per_atom": 14, "magnetic_order": "antiferromagnetic"}, "notes_on_the_results": {"notes": ["The remaining notes are on the crystal's structure and ground state.", "Another structure of this formula, one from the Materials Project in space group P1 too but with its atoms arranged differently, lies 8 meV per atom below the crystal.", "The electrons with a U may settle in several states, and this is the lowest that a search found in this cell."]}, "run_times": {"this_property": ["Our DFT code, r²SCAN+U single point with density of states (32 atoms, 45 k-points, 539-point k-mesh for the density of states, spin-polarised): 9.0 min on 16 vCPUs (AMD EPYC)."]}}